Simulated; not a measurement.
{"step": "cyclo[CCCHCHCH]* → CHCHCCCH*", "face": "CoSi₂(110)", "about": "Part of a network of reactions for the thermal atomic layer deposition of CoSi2 on itself. The slab was cut from the crystal at rev-vdW-DF2's lattice (a = 5.349 Å), and is 7.6 Å thick, with its lowest 60% of atoms held and Co and Si outermost. In rev-vdW-DF2 its surface energy is 16% above that of the lowest face that was tried, (111), at chemical potentials midway between those of the film's equilibria with its two neighbouring solids. In rev-vdW-DF2's tests of this slab with Cl, CO and an adatom, a finer k-mesh than the energies' moved an energy of adsorption by up to 0.03 eV (1.8%), a wider cell (where the site was the same) by 0.02 eV (1.3%), and more held layers by 0.03 eV (1.8%), where the percentages are of those energies' mean size.", "method": "Plane-wave PAW DFT in our DFT code. rev-vdW-DF2 made the structures and vibrations, from starts that learned potentials proposed, and r²SCAN+rVV10, optB88-vdW and RPBE are single points on those structures. optB88-vdW is close kin to rev-vdW-DF2, so their agreement shows little, and RPBE has no dispersion, so it binds large fragments too weakly. A star marks what is adsorbed. Each fragment is alone in its cell on a clean face, where a film that grows is crowded and rough. Energies are electronic, with no zero-point energy unless they say so. The slab is Co30Si60, with its lowest 54 atoms held, in a cell of 1.21 nm² by 22.5 Å, with a dipole correction. Its k-mesh is 2×2 shifted for structures and 3×3 shifted for energies, which are extrapolated from a Gaussian smearing of 0.2 eV. Each energy had a search for lower electronic states. rev-vdW-DF2's also tested for a magnet, and the other methods have spin only where it found one. Wavenumbers are with the slab held still, so by the reduced mass the stretch of a bond to one of its atoms is too low, by up to about half where that atom is much the lighter. Reactants and products are each at their lowest found, and apart, from runs that aren't among those timed here. Atoms count as bonded within 1.22 times the sum of their covalent radii plus 0.1 Å, and hollows of different stacking aren't told apart.", "search": "The learned potential PET-MAD began 18 scans and 40 guesses with the bonds half made, and refined the lowest, which it also tried at 24 other places. Another learned potential climbed from 32 copies of the lowest tops. A second search began from a low pose of cyclo[CCCHCHCH]* that DFT had relaxed. DFT tried 3 of the lowest paths, and a lower one may exist. Moves between sites and conformers are taken to be faster than the step. One calculator jumped between all these structures, which is the likely cause of any warning on its trajectory's energy.", "known_errors": ["Against 15 barriers of small molecules on Ru, Rh, Ir and NiAl, derived from measurements (three are those of functionals that match molecular beams, one of them RPBE), the mean absolute error was 0.41 eV (46% of the mean size) in rev-vdW-DF2, 0.50 (55%) in r²SCAN+rVV10, 0.35 (39%) in optB88-vdW and 0.16 (18%) in RPBE. On average rev-vdW-DF2 put the 7 from the gas 0.56 eV (77%) too low, the 5 splittings on the surface 0.29 eV (31%) too low and the 3 recombinations 0.28 eV (22%) too high. In rev-vdW-DF2, 29 differences between them of over 0.2 eV (0.87 on average) were 58% off, and 86% had the right sign. So rev-vdW-DF2 missed our pass mark (0.2 eV and 25%, with differences under 50% off and 85% right in sign). RPBE met it. Trends between faces are barely tested. No measured case had a halogen, a precursor or a large ligand, or was on Mo or a silicide.", "A random 162 steps were searched again on PET-MAD alone, about three times as hard and from another seed. In rev-vdW-DF2 its top was over 0.1 eV lower (about 14% of a typical barrier) in 24, and that much higher in 11. Only 10 of the lower ones were converged saddles that lead to the products, and those were at most 0.5 eV lower.", "As a test of the program alone, VASP made r²SCAN+rVV10 single points on the same structures for 1099 steps of smaller fragments without spin. Its barriers differed from our DFT code's by a mean 0.004 eV (0.6% of their mean size), and by at most 0.03."], "outcome": "The top is a saddle that was converged on DFT's forces, with a negative curvature along its mode. DFT relaxations from its two sides gave the structures before and after it. Those could stop at 0.05 eV/Å, so either may be a shelf and no true minimum.", "top_above_the_reactants_eV": {"rev-vdW-DF2": 1.93, "r²SCAN+rVV10": 1.84, "optB88-vdW": 2.11, "RPBE": 2.04, "range": "0.27 eV, 14% of their mean size (0.27 eV without RPBE)"}, "reaction_energy_eV": {"rev-vdW-DF2": 0.64, "r²SCAN+rVV10": 0.66, "optB88-vdW": 0.62, "RPBE": 0.62, "range": "0.04 eV, 6% of their mean size (0.04 eV without RPBE)", "signs": "agree"}, "rates": {"about": "By transition-state theory, at kT/h over the highest in free energy of the top and the two sides, with no tunnelling, diffusion or count of equivalent paths. Where two fragments meet, a constant is per site, and is to be multiplied by both coverages. The adsorbate's atoms vibrate harmonically on a rigid slab, with imaginary modes and those under 50 cm⁻¹ raised to that, which understates the entropy of what is loosely bound.", "°C": [200, 300, 400], "forward": {"rev-vdW-DF2_zero_point_change_to_the_top_eV": -0.18, "rev-vdW-DF2_prefactor_over_the_top_at_300_°C_per_s": "1.5e+13", "log10_rate_constant_per_s": {"rev-vdW-DF2": [-5.6, -2.2, 0.2], "r²SCAN+rVV10": [-4.6, -1.4, 0.9], "optB88-vdW": [-7.4, -3.7, -1.1], "RPBE": [-6.7, -3.2, -0.6], "range": [2.8, 2.3, 2.0], "range_without_RPBE": [2.8, 2.3, 2.0]}}, "backward": {"rev-vdW-DF2_zero_point_change_to_the_top_eV": -0.08, "rev-vdW-DF2_prefactor_over_the_top_at_300_°C_per_s": "1.2e+13", "log10_rate_constant_per_s": {"rev-vdW-DF2": [0.1, 2.4, 4.1], "r²SCAN+rVV10": [1.3, 3.4, 4.9], "optB88-vdW": [-2.0, 0.7, 2.6], "RPBE": [-1.3, 1.3, 3.1], "range": [3.3, 2.7, 2.3], "range_without_RPBE": [3.3, 2.7, 2.3]}}}, "in_rev-vdW-DF2": {"apart": {"cyclo[CCCHCHCH]*": "C to 1 Co and 1 Si (×2); C to 1 Co (×3)", "CHCHCCCH*": "C to 1 Co and 1 Si (×2); C to 1 Co; C to 2 Si"}, "along_the_path": {"before": {"eV_against_the_top_on_the_structures_mesh": -1.42, "parting_C3–C5_Å": 1.4, "bonded": "C to 1 Co and 1 Si (×2)"}, "top": {"eV_against_the_top_on_the_structures_mesh": 0.0, "parting_C3–C5_Å": 2.24, "bonded": "C to 1 Si (×2); C to 1 Co and 1 Si (×2); C to 2 Si"}, "after": {"eV_against_the_top_on_the_structures_mesh": -0.45, "parting_C3–C5_Å": 2.87, "bonded": "C to 1 Si; C to 1 Co and 1 Si (×2); C to 2 Si; C to 1 Co"}}, "at_the_top": {"bonds_to_the_slab_Å": {"C1–Si(s)": [1.9], "C2–Si(s)": [1.91], "C3–Co(s)": [1.94], "C3–Si(s)": [2.09], "C5–Si(s)": [1.98, 2.01], "C7–Co(s)": [2.17], "C7–Si(s)": [2.2]}, "own_bonds_Å": {"C1–C2": 1.38, "C2–C3": 1.45, "C3–H4": 1.1, "C5–H6": 1.09, "C1–C7": 1.48, "C5–C7": 1.5, "C7–H8": 1.1}, "bader_charge_e": -2.84, "bader_charges_e": {"C1": -0.64, "C2": -0.63, "C3": -0.52, "H4": 0.08, "C5": -1.02, "H6": 0.07, "C7": -0.26, "H8": 0.07}, "work_function_eV": {"clean": 5.09, "with_it": 4.66}, "d_band_centre_of_the_bonded_atoms_when_clean_eV": -1.17, "largest_move_of_a_slab_atom_Å": 0.28, "wavenumbers_cm-1": "242i 200 233 250 353 388 463 541 549 585 715 740 793 809 928 983 1019 1048 1066 1209 1361 2980 3016 3044", "structure_Å": "C1 0.00 0.00 1.25; C2 1.28 0.49 1.29; C3 2.43 -0.36 1.53; H4 2.91 -0.52 2.50; C5 1.16 -2.21 1.56; H6 1.42 -2.83 2.42; C7 -0.13 -1.44 1.58; H8 -0.84 -1.75 2.36; Si(s) -1.14 0.82 -0.03; Si(s) 1.58 1.82 -0.05; Co(s) 3.46 0.24 0.00; Si(s) 2.61 -1.96 0.19; Si(s) 0.20 -2.92 -0.02; Co(s) -1.63 -1.52 0.01"}}, "doubts": ["Some of these results are doubtful; see the notes after them."], "notes_on_the_results": {"doubts": ["cyclo[CCCHCHCH]* moves an atom of the slab by 0.76 Å, so it doesn't simply lie on the face as that was cut.", "CHCHCCCH* moves distant atoms of the slab by up to 0.44 Å, so its energy may include a change of the face itself."]}, "run_times": ["a search for a fragment's poses with the learned potential PET-MAD (98 atoms): 985 s on 16 vCPUs (Intel Xeon).", "a search for a step's saddles with the learned potential PET-MAD, 2 runs (98 atoms): 1,388 to 2,178 s each on 16 vCPUs (AMD EPYC).", "rev-vdW-DF2 search for a saddle and its ends in our DFT code, with the learned potential PET-MAD choosing the steps, 2 runs (98 atoms): 1,070 to 1,182 s each on 16 vCPUs (AMD EPYC, Intel Xeon).", "rev-vdW-DF2 relaxation of a slab in our DFT code (90 atoms): 25 s on 16 vCPUs (AMD EPYC).", "rev-vdW-DF2 single point on a slab in our DFT code, with a search for lower electronic states, 3 runs (90 to 98 atoms): 28 to 305 s each on 16 vCPUs (AMD EPYC, Intel Xeon).", "r²SCAN+rVV10 single point on a slab in our DFT code, with a search for lower electronic states, 2 runs (90 to 98 atoms): 207 to 234 s each on 16 vCPUs (Intel Xeon).", "optB88-vdW single point on a slab in our DFT code, with a search for lower electronic states, 2 runs (90 to 98 atoms): 46 to 71 s each on 16 vCPUs (AMD EPYC, Intel Xeon).", "RPBE single point on a slab in our DFT code, with a search for lower electronic states, 2 runs (90 to 98 atoms): 50 to 74 s each on 16 vCPUs (AMD EPYC, Intel Xeon).", "searches for saddles and their ends with a learned potential, and not DFT (98 atoms): 30 s on one shared H100.", "rev-vdW-DF2 force constants of an adsorbate by finite differences in our DFT code, 2 runs (98 atoms): 287 to 558 s each on 16 vCPUs (AMD EPYC, Intel Xeon)."]}